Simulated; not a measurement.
{"formula": "RaNiOsO6", "space_group": "P312", "property": "Bader charges", "method": {"name": "r²SCAN+U (U = 2.4 eV on Ni), with Bader's analysis of the density", "program": "our DFT code", "known_error": "In our tests on over 100 crystals, our DFT code's and VASP's mean charges of an element differed by 0.01 e in the median, and by about 0.3 e at most, in perchlorates, where our DFT code's match a calculation with all the electrons."}, "notes": ["A Bader charge is not an oxidation state: in a salt it's usually smaller, and in an alloy it also counts how the atoms share the space.", "Our own script averages the atoms' charges, and gives any maximum of the density on a bond between two like atoms of a non-metal or metalloid to those atoms.", "The values leave out spin–orbit coupling.", "The remaining notes are on the crystal's structure and ground state.", "Nearly all the compounds of Ra from which the hull is built are copies of like elements' compounds, so a missing competing phase is likelier than usual.", "In our tests on oxides of divalent Mn or Ni, the gap in r²SCAN with a U was mostly too narrow, by up to 1.8 eV.", "r²SCAN+U can choose the wrong magnetic order, or give one to a crystal that really has none."], "values": {"mean_charges_e": {"Ra": 1.76, "Ni": 1.4, "Os": 2.92, "O": -1.01}, "mean_basin_volumes_Å3": {"Ra": 29.5, "Ni": 8.7, "Os": 9.1, "O": 14.9}}, "structure": {"cell": {"a": 5.269, "c": 5.724}, "sites": [["Ra", "1a", 0, 0, 0], ["Ni", "1d", "1/3", "2/3", 0.5], ["Os", "1f", "2/3", "1/3", 0.5], ["O", "6l", 0.4086, 0.0244, 0.6871]], "relaxed_in": "r²SCAN+U (U = 2.4 eV on Ni)", "starting_structure": "a guess, made by putting other elements into another crystal's structure, with its cell estimated from like compounds, by learned potentials and a fit to DFT's volumes"}, "ground_state": {"method": "r²SCAN+U", "program": "our DFT code", "energy_above_hull_meV_per_atom": 23, "magnetic_order": "antiferromagnetic"}, "run_times": {"this_property": ["Our DFT code, r²SCAN+U single point with Bader charges (18 atoms, 168 k-points, spin-polarised): 3.3 min on 16 vCPUs (Intel Xeon)."]}}